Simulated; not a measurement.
{"formula": "BaMoF6", "space_group": "P-1", "property": "band gap", "method": {"name": "HSE06, without phonons or spin–orbit coupling", "program": "dft", "known_error": "In our one test on a magnet of a 4d or 5d metal HSE06's gap was about 2 eV wider than the measured one, and in 44 magnetic insulators of 3d metals it missed by 0.7 eV on average."}, "notes": ["Those differ slightly, which adds to the error of any difference between the runs, and can by itself fail a check.", "The least direct gap is taken within one spin.", "An atomic sphere holds only a third to three quarters of a 4d or 5d ion's spin.", "Coordinates of k are in the reciprocal axes of the conventional cell.", "The remaining notes are on the crystal's structure and ground state.", "The gap in r²SCAN+U may be too narrow, but a U on Mo or W can also open a gap in a crystal that is really a metal.", "r²SCAN+U can choose the wrong magnetic order, or give one to a crystal that really has none.", "With a U, an order of the d orbitals can distort a crystal far more than it really does."], "caution": "The crystal's structure or ground state is in some doubt; see the notes after the results.", "structure": {"cell": {"a": 4.779, "b": 4.976, "c": 5.019, "alpha": 96.97, "beta": 97.14, "gamma": 97.62}, "sites": [["Ba", "1a", 0, 0, 0], ["Mo", "1h", 0.5, 0.5, 0.5], ["F", "2i", 0.1662, 0.5687, 0.2698], ["F", "2i", 0.2682, 0.1707, 0.5674], ["F", "2i", 0.4355, 0.7395, 0.8339]], "relaxed_in": "r²SCAN+U (U = 2.7 eV on Mo)", "starting_structure": "a calculated one, made by putting other elements into a structure from the Materials Project or the Crystallography Open Database and relaxing it with the learned potential PET-OMat"}, "values": {"band_gap_eV": 2.24, "gap_type": "indirect", "valence_top_at": "zone-boundary point k = (0, 0.5, 0)", "conduction_bottom_at": "zone-boundary point k = (0.5, −0.5, 0)", "least_direct_gap_eV": 2.29, "least_direct_gap_at": "zone-boundary point k = (0.5, −0.5, 0)", "sizes_of_the_largest_moments_within_atomic_spheres_μB": {"Mo": 1.09}}, "ground_state": {"method": "r²SCAN+U", "program": "dft", "energy_above_hull_meV_per_atom": 0, "band_gap_eV": 2.0, "magnetic_order": "ferromagnetic", "kind_of_order_is_decided_in_this_method": false}, "notes_on_the_results": {"notes": ["Both edges belong to the majority spin.", "The remaining notes are on the crystal's structure and ground state.", "The crystal's relaxation began in space group R-3m with 8 atoms in the primitive cell, and didn't keep that symmetry.", "The magnetic order is undecided, since the lowest states are too close to rank with confidence.", "The gap depends on the order: in r²SCAN+U and on the same k-points, another state, with opposed spins and no net moment, has a gap that is 0.09 eV wider."]}, "run_times": {"this_property": ["HSE06 single point with band energies (8 atoms, 60 k-points, bands at 6 k-points, spin-polarised): 43 s on 16 vCPUs (AMD EPYC).", "PBEsol+U single point, 2 runs (8 atoms, 3×3×3 k-mesh, spin-polarised): 5 to 8 s each on 4 vCPUs (AMD EPYC).", "PBEsol+U search for the lowest filling of the orbitals (8 atoms, 3×3×3 k-mesh, spin-polarised, light settings): 27 s on 4 vCPUs (AMD EPYC).", "HSE06 single point with band energies (8 atoms, 60 k-points, bands at 6 k-points, spin-polarised): 2.4 min on 16 vCPUs (AMD EPYC).", "Together these used 53 vCPU-minutes."]}}